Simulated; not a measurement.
{"material": "amorphous SiO₂/largely crystalline HfO₂ with an oxide layer of 75% Nb and 25% Ta", "family": "dipole layers between amorphous silica and largely crystalline hafnia", "design": {"dopant": "Ta", "codopant": "Nb", "share": 75}, "added_cations_1e14_per_cm2": {"Nb": 5.44, "Ta": 1.81}, "method": "Learned potentials made this structure. NEP89 quenched the two films, and PET-MAD relaxed them, and then, with every mass set to 25 u, melted the middle of the stack at 5000 K, held it at 3200 K for 4.5 ps, cooled it to 1400 K in 9 ps and then to 100 K, and relaxed it. r²SCAN at 500 eV (PAW, Γ point, dipole correction) then relaxed it for up to 12 steps, towards 0.12 eV/Å. Atoms tagged 0 stayed where the potentials put them, and those tagged 2 moved as one body. The undoped stacks' and crystalline oxides' values were calculated beforehand in the DFT code, with the same PAW files. A threshold shift is the vacuum step of a blank, which is the same stack with a layer of HfO₂, less this stack's.", "check_against_measurements": "This method missed its check: for six elements, differences between mean shifts were 0.32 V off, where 0.25 was allowed and predicting no change gives 0.44. That supports a large change's direction, and not its size. The other quantities are unchecked. No measured shift was compared for Nb.", "limits": "There is no silicon channel, gate metal or fixed charge, and the layer was put at the interface by hand. The potentials have no explicit long-range electrostatics. PET-MAD's energies favour large dipoles more than r²SCAN's do, so it probably exaggerates differences between layers. The slab's free faces can set its gap. The melt's height is fixed by an assumed volume for each oxide, which the added thickness mostly repeats.", "note": "This is one small glass. Its step scatters from glass to glass by 0.6 to 1.2 V, depending on the layer, so only the mean of many is a prediction. A state's shares are as the DFT code divides it among the atoms, and another division would give other shares.", "zero_of_the_shifts": "The blank only adds HfO₂ to HfO₂, which should shift nothing, yet its vacuum step lies 0.26 ± 0.05 V from that of the stack with no layer, for an unknown cause. So the zero of these shifts is unsure by about that much, and those from the blank were mostly more negative than the measured ones.", "threshold_shift_of_all_cells_V": {"mean": -0.292, "standard_error": 0.065, "cells": 128, "mean_from_the_stack_with_no_layer": -0.027}, "r2SCAN": {"vacuum_step_hafnia_less_silica_eV": -1.465, "slab_gap_eV": 3.685, "highest_filled_state_shares": {"O": 0.95, "Si": 0.0, "Hf": 0.05, "Ta": 0.0, "Nb": 0.0}, "lowest_empty_state_shares": {"O": 0.3, "Si": 0.0, "Hf": 0.01, "Ta": 0.05, "Nb": 0.64}, "threshold_shift_V": 0.449, "largest_force_left_eV_per_angstrom": 0.071, "dopants": {"Nb": {"effective_coordination_number": 4.26, "oxygen_bond_angstrom": 1.886, "share_of_its_oxygens_on_Si": 0.2, "share_of_its_oxygens_on_Hf": 0.3}, "Ta": {"effective_coordination_number": 5.08, "oxygen_bond_angstrom": 1.94, "share_of_its_oxygens_on_Si": 0.64, "share_of_its_oxygens_on_Hf": 0.18}}, "Si_O_Si_bridges": 43, "oxygens_on_one_Si": 10, "O_O_bonds": 0}, "structure_from_the_learned_potentials": {"cell_angstrom": [10.5, 10.5, 30.0], "elements": "O Si O O O Si Si Si Si O O Si O O O O Si O O O O O O Si O Si O O O O O Si O O O O Si O O Si O O Si O Si Si O O O Si Si Si Si O Si Si O Si O O O Si Si O O O O O O O O O O Hf O O O Hf Hf Hf O O O Hf O O O O Hf Hf Hf Hf O Hf Hf O O O O O Hf Hf O O O Hf Hf Hf O O O O O O O Hf O O O O O O O Hf O O Hf Hf Hf O O Hf O O O O Hf O O O O O O Hf O O O O O Ta O O O Nb O Nb O O Ta O O O Nb O O O Nb Nb O Nb O O", "tags": "1001110111111100000110001101011101111010101110000101000111010000011100012222111221212111111121221122212122212222111211122112121221112211221122121111111111111111111111111111", "positions_angstrom": [[5.035, 9.413, 12.092], [4.524, 10.298, 5.971], [1.972, 4.996, 6.517], [3.451, 0.099, 9.985], [3.011, 2.696, 10.195], [4.286, 1.537, 13.566], [3.104, 3.962, 7.087], [9.951, 6.493, 12.336], [5.954, 8.667, 10.987], [1.008, 8.714, 10.152], [9.027, 7.272, 13.359], [0.853, 9.853, 11.291], [3.184, 1.396, 12.4], [7.218, 2.767, 10.616], [4.598, 0.019, 7.609], [3.506, 0.895, 5.308], [0.924, 6.164, 6.982], [7.426, 4.479, 6.364], [9.435, 8.549, 8.681], [9.852, 4.872, 12.738], [7.5, 8.941, 11.302], [1.912, 10.171, 6.912], [0.801, 6.593, 8.551], [9.848, 1.529, 6.315], [1.007, 6.738, 12.706], [4.585, 5.899, 14.11], [3.828, 8.836, 5.747], [7.836, 0.857, 12.299], [4.62, 3.964, 6.42], [3.164, 5.357, 13.462], [4.71, 4.646, 10.871], [10.489, 7.618, 9.52], [3.237, 8.404, 8.265], [5.592, 2.063, 12.774], [5.796, 5.54, 13.077], [2.194, 5.111, 10.949], [2.73, 1.27, 10.846], [7.57, 10.186, 7.564], [7.764, 3.257, 13.292], [2.565, 8.672, 6.791], [9.902, 9.761, 11.98], [9.697, 3.078, 6.722], [7.088, 2.275, 12.191], [5.662, 7.113, 10.963], [5.852, 5.63, 11.467], [2.15, 1.126, 6.19], [9.974, 0.565, 7.628], [9.91, 5.659, 6.598], [6.497, 2.114, 6.951], [3.325, 4.265, 10.129], [7.138, 0.727, 6.38], [8.476, 10.214, 11.386], [8.919, 4.444, 7.07], [8.658, 4.427, 8.688], [4.135, 9.626, 8.894], [7.346, 4.112, 9.645], [5.534, 9.151, 9.52], [2.385, 6.078, 12.232], [6.092, 4.233, 8.566], [1.153, 0.869, 10.771], [2.488, 2.455, 7.086], [8.942, 10.105, 8.446], [6.124, 3.7, 7.023], [1.508, 7.546, 6.308], [8.492, 1.073, 5.536], [7.274, 5.23, 10.81], [8.715, 0.281, 9.889], [9.778, 6.802, 10.742], [3.309, 4.565, 8.552], [6.03, 0.002, 5.435], [0.724, 1.404, 5.458], [3.777, 2.541, 14.743], [3.613, 2.738, 22.874], [5.364, 3.855, 23.156], [0.117, 5.265, 22.674], [5.357, 5.226, 24.625], [0.272, 6.936, 15.865], [7.115, 0.279, 20.567], [7.284, 5.38, 20.54], [7.116, 1.272, 24.265], [7.114, 0.015, 22.683], [5.144, 8.694, 17.102], [1.862, 10.476, 24.637], [5.399, 2.87, 19.292], [7.111, 7.989, 22.866], [5.378, 9.392, 20.976], [1.818, 9.368, 21.053], [5.388, 1.483, 20.875], [1.94, 8.14, 19.413], [3.63, 0.341, 20.615], [0.158, 5.416, 20.458], [1.918, 2.729, 19.276], [3.602, 5.266, 22.674], [8.812, 2.718, 19.152], [8.867, 3.854, 23.159], [8.86, 5.228, 24.626], [0.013, 9.184, 19.142], [5.365, 4.38, 20.921], [8.869, 10.476, 24.635], [5.364, 10.476, 24.639], [5.361, 9.106, 23.166], [3.472, 5.401, 20.556], [3.61, 0.014, 22.682], [3.662, 1.697, 19.089], [0.116, 2.739, 22.876], [3.607, 6.517, 24.259], [1.864, 3.856, 23.162], [0.095, 0.195, 20.527], [0.115, 0.016, 22.678], [0.11, 7.99, 22.869], [5.367, 2.419, 24.685], [1.856, 7.669, 24.689], [9.0, 6.598, 20.483], [6.66, 6.991, 19.594], [1.832, 1.366, 20.814], [3.615, 1.269, 24.265], [1.962, 8.349, 17.38], [7.211, 4.133, 19.019], [2.323, 8.828, 14.687], [1.866, 2.418, 24.692], [5.362, 7.666, 24.687], [3.52, 4.175, 19.012], [8.896, 1.372, 20.699], [7.109, 6.519, 24.255], [8.981, 4.073, 20.937], [7.106, 5.265, 22.67], [5.294, 8.418, 19.086], [8.862, 9.107, 23.162], [0.116, 1.267, 24.266], [2.021, 2.758, 17.034], [8.375, 5.45, 15.143], [8.697, 8.149, 19.186], [7.118, 2.74, 22.872], [8.857, 7.668, 24.686], [7.153, 9.466, 18.998], [1.815, 4.051, 20.958], [1.86, 9.107, 23.162], [3.609, 7.989, 22.875], [3.516, 9.505, 19.148], [0.475, 6.641, 18.707], [1.86, 5.227, 24.636], [8.865, 2.419, 24.692], [8.788, 9.36, 21.029], [0.11, 6.52, 24.259], [2.527, 5.303, 16.759], [9.696, 9.092, 15.295], [7.043, 8.38, 14.902], [10.114, 2.303, 14.591], [4.511, 7.527, 14.27], [3.533, 8.811, 13.119], [3.298, 7.375, 11.902], [4.42, 0.015, 14.271], [9.046, 2.348, 17.133], [8.664, 7.539, 15.331], [3.847, 7.001, 19.439], [1.039, 8.984, 15.949], [5.074, 2.994, 17.24], [0.877, 0.355, 16.293], [3.713, 3.663, 16.294], [0.208, 4.184, 18.752], [2.006, 9.599, 12.363], [8.5, 7.521, 17.249], [0.186, 2.135, 16.371], [1.785, 6.603, 20.832], [4.761, 5.058, 15.463], [6.595, 0.436, 16.131], [5.73, 9.574, 15.593], [9.168, 4.054, 14.262], [0.209, 1.593, 18.907], [0.772, 5.596, 17.075], [0.02, 4.248, 15.951], [7.056, 1.666, 19.025]]}, "structure_after_r2SCAN": {"cell_angstrom": [10.5, 10.5, 30.0], "elements": "O Si O O O Si Si Si Si O O Si O O O O Si O O O O O O Si O Si O O O O O Si O O O O Si O O Si O O Si O Si Si O O O Si Si Si Si O Si Si O Si O O O Si Si O O O O O O O O O O Hf O O O Hf Hf Hf O O O Hf O O O O Hf Hf Hf Hf O Hf Hf O O O O O Hf Hf O O O Hf Hf Hf O O O O O O O Hf O O O O O O O Hf O O Hf Hf Hf O O Hf O O O O Hf O O O O O O Hf O O O O O Ta O O O Nb O Nb O O Ta O O O Nb O O O Nb Nb O Nb O O", "tags": "1001110111111100000110001101011101111010101110000101000111010000011100012222111221212111111121221122212122212222111211122112121221112211221122121111111111111111111111111111", "positions_angstrom": [[5.132, 9.32, 12.089], [4.524, 10.298, 5.971], [1.972, 4.996, 6.517], [3.465, 0.089, 9.998], [3.008, 2.662, 10.132], [4.247, 1.551, 13.516], [3.104, 3.962, 7.087], [9.961, 6.391, 12.249], [5.995, 8.584, 10.933], [0.99, 8.694, 10.153], [9.005, 7.169, 13.243], [0.842, 9.851, 11.27], [3.11, 1.449, 12.38], [7.21, 2.688, 10.547], [4.598, 0.019, 7.609], [3.506, 0.895, 5.308], [0.924, 6.164, 6.982], [7.426, 4.479, 6.364], [9.435, 8.549, 8.681], [9.894, 4.77, 12.616], [7.557, 8.835, 11.205], [1.912, 10.171, 6.912], [0.801, 6.593, 8.551], [9.848, 1.529, 6.315], [0.999, 6.702, 12.64], [4.57, 5.881, 14.109], [3.828, 8.836, 5.747], [7.724, 0.736, 12.254], [4.62, 3.964, 6.42], [3.152, 5.347, 13.453], [4.711, 4.58, 10.875], [10.479, 7.608, 9.505], [3.237, 8.404, 8.265], [5.547, 2.05, 12.69], [5.779, 5.532, 13.069], [2.194, 5.058, 10.94], [2.701, 1.262, 10.82], [7.57, 10.186, 7.564], [7.786, 3.15, 13.192], [2.565, 8.672, 6.791], [9.906, 9.754, 11.993], [9.697, 3.078, 6.722], [7.05, 2.188, 12.117], [5.674, 7.035, 10.876], [5.849, 5.574, 11.459], [2.15, 1.126, 6.19], [9.974, 0.565, 7.628], [9.91, 5.659, 6.598], [6.497, 2.114, 6.951], [3.327, 4.227, 10.118], [7.138, 0.727, 6.38], [8.474, 10.146, 11.363], [8.919, 4.444, 7.07], [8.658, 4.427, 8.688], [4.135, 9.626, 8.894], [7.348, 4.07, 9.635], [5.533, 9.126, 9.5], [2.388, 6.045, 12.202], [6.092, 4.233, 8.566], [1.126, 0.858, 10.718], [2.488, 2.455, 7.086], [8.942, 10.105, 8.446], [6.124, 3.7, 7.023], [1.508, 7.546, 6.308], [8.492, 1.073, 5.536], [7.282, 5.142, 10.845], [8.74, 0.268, 9.894], [9.765, 6.741, 10.677], [3.309, 4.565, 8.552], [6.03, 0.002, 5.435], [0.724, 1.404, 5.458], [3.787, 2.568, 14.692], [3.694, 2.537, 22.651], [5.444, 3.654, 22.932], [0.198, 5.064, 22.45], [5.438, 5.024, 24.401], [0.277, 6.821, 15.609], [7.215, 0.072, 20.35], [7.354, 5.19, 20.329], [7.197, 1.07, 24.042], [7.195, -0.186, 22.46], [5.237, 8.734, 16.935], [1.943, 10.274, 24.414], [5.535, 2.651, 19.067], [7.192, 7.788, 22.643], [5.459, 9.184, 20.75], [1.883, 9.162, 20.835], [5.488, 1.27, 20.652], [2.032, 7.934, 19.208], [3.712, 0.156, 20.398], [0.219, 5.218, 20.263], [1.974, 2.529, 19.056], [3.683, 5.064, 22.451], [8.91, 2.534, 18.957], [8.948, 3.652, 22.935], [8.941, 5.027, 24.402], [0.087, 9.016, 18.905], [5.422, 4.171, 20.676], [8.95, 10.275, 24.412], [5.445, 10.275, 24.415], [5.442, 8.905, 22.942], [3.556, 5.186, 20.293], [3.692, -0.187, 22.458], [3.746, 1.543, 18.9], [0.197, 2.537, 22.653], [3.688, 6.316, 24.036], [1.945, 3.655, 22.939], [0.176, -0.002, 20.311], [0.196, -0.185, 22.454], [0.191, 7.789, 22.646], [5.448, 2.217, 24.462], [1.937, 7.468, 24.466], [9.056, 6.394, 20.319], [6.722, 6.787, 19.389], [1.91, 1.164, 20.595], [3.696, 1.068, 24.042], [1.986, 8.097, 17.185], [7.31, 3.939, 18.816], [2.273, 8.745, 14.545], [1.947, 2.217, 24.469], [5.443, 7.465, 24.464], [3.584, 4.027, 18.647], [8.983, 1.179, 20.499], [7.19, 6.318, 24.031], [9.054, 3.873, 20.738], [7.187, 5.063, 22.446], [5.385, 8.235, 18.873], [8.943, 8.905, 22.938], [0.197, 1.066, 24.042], [2.061, 2.622, 16.866], [8.428, 5.304, 15.006], [8.798, 7.935, 19.004], [7.199, 2.538, 22.648], [8.938, 7.467, 24.463], [7.26, 9.258, 18.797], [1.93, 3.85, 20.714], [1.941, 8.905, 22.939], [3.69, 7.788, 22.652], [3.584, 9.314, 18.944], [0.448, 6.485, 18.55], [1.941, 5.025, 24.412], [8.946, 2.218, 24.469], [8.885, 9.162, 20.82], [0.191, 6.319, 24.036], [2.479, 5.235, 16.654], [9.654, 8.989, 15.242], [7.035, 8.217, 14.772], [10.212, 2.161, 14.38], [4.481, 7.509, 14.25], [3.553, 8.784, 13.047], [3.303, 7.336, 11.853], [4.387, 0.017, 14.184], [9.12, 2.19, 16.927], [8.66, 7.397, 15.192], [3.937, 6.807, 19.22], [1.02, 8.849, 15.828], [5.223, 2.831, 17.052], [0.955, 0.212, 16.176], [3.777, 3.62, 16.314], [0.24, 3.999, 18.578], [2.059, 9.617, 12.275], [8.561, 7.242, 17.11], [0.253, 1.988, 16.156], [1.878, 6.384, 20.596], [4.763, 5.06, 15.476], [6.775, 0.357, 15.818], [5.8, 9.535, 15.384], [9.22, 3.919, 14.126], [0.279, 1.405, 18.71], [0.731, 5.521, 16.872], [0.065, 4.099, 15.785], [7.162, 1.456, 18.802]]}, "run_times": ["melt and quench of 2 cells with the learned potential PET-MAD, 64 runs (172 atoms): 2,526 to 6,703 s each on 4 vCPUs (AMD EPYC, Intel Xeon).", "r²SCAN relaxation, 128 runs (172 atoms): 105 to 1,336 s each on 16 vCPUs (AMD EPYC, Intel Xeon).", "HSE06 single point, 4 runs (172 atoms): 536 to 884 s each on 16 vCPUs (AMD EPYC)."]}